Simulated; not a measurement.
{"formula": "Fr2CaI2Cl2", "space_group": "I4/mmm", "property": "refractive index and optical absorption", "method": {"name": "r²SCAN with spin–orbit coupling, by independent particles, with the shift that would give HSE06's gap without the coupling, and without excitons, local fields or phonons", "program": "dft", "known_error": "In our tests it missed 15 measured gaps of compounds of Tl, Pb or Bi by 0.4 eV on average, mostly too low, and eight refractive indices were 4% too high."}, "notes": ["Each transition is smeared by 0.1 eV, which limits how well an onset is placed.", "The onsets rest on HSE06's gap, which is too narrow in such halides, and leave out excitons, which lower a real edge and so take back part of that error. In our tests on five, that gap lay from 1.5 eV under the measured edge of absorption to 0.3 above it.", "The remaining notes are on the crystal's structure and ground state.", "Nearly all the compounds of Fr from which the hull is built are copies of like elements' compounds, so a missing competing phase is likelier than usual.", "The gap of a halide in r²SCAN+rVV10 is typically 25 to 35% too narrow, by our tests.", "With spin–orbit coupling a gap in r²SCAN+rVV10 is usually too narrow, so it needn't be nearer the real one than the gap without."], "values": {"refractive_index_at_long_wavelengths": 1.76, "electronic_permittivity": 3.09, "refractive_index_at_589_nm": 1.79, "refractive_index_at_589_nm_by_polarisation": {"across c": 1.78, "along c": 1.82}, "birefringence_at_long_wavelengths": 0.026, "birefringence_at_589_nm": 0.031, "abbe_number": 29, "onset_of_direct_absorption_at_1_per_μm_eV": 4.95, "onset_above_band_gap_eV": 0.1, "onset_of_direct_absorption_at_10_per_μm_eV": 5.44, "direct_absorption_at_589_nm_per_μm": 0, "efficiency_of_an_ideal_solar_cell_0.5_μm_thick_by_direct_absorption_percent": 0.0}, "structure": {"cell": {"a": 5.485, "c": 19.085}, "sites": [["Fr", "4e", 0, 0, 0.3679], ["Ca", "2a", 0, 0, 0], ["I", "4e", 0, 0, 0.1637], ["Cl", "4c", 0, 0.5, 0]], "relaxed_in": "r²SCAN+rVV10", "starting_structure": "a guess, made by putting other elements into another crystal's structure, with its cell estimated from like compounds, by learned potentials and a fit to DFT's volumes"}, "ground_state": {"method": "r²SCAN+rVV10", "program": "dft", "energy_above_hull_meV_per_atom": 0, "magnetic_order": "none"}, "notes_on_the_results": {"notes": ["Every transition is moved up by 0.36 eV, which without the coupling would make the least direct gap 5.20 eV, as in HSE06. The coupling narrows r²SCAN's least direct gap by 0.35 eV, to 4.49 eV, which the shift makes 4.85 eV. It narrows r²SCAN's band gap by 0.35 eV, and the same change turns the 5.20 eV in HSE06 into 4.85 eV.", "Some polarisation reaches 1 per μm at 4.91 eV, and at 5.03 eV all of them do, a spread of 0.12 eV. By axis, it is first reached at 4.91 eV across c and 5.03 eV along c.", "Up to 12 eV, the mean ε₂, smoothed by 0.1 eV, has peaks of 4.5 at 7.9 eV and 3.7 at 9.2 eV.", "Without the coupling, by the same functional and shift, absorption would reach 1 per μm at 5.25 eV, which is 0.05 eV above its band gap of 5.20 eV; the spread between polarisations would be 0.14 eV; the index at 589 nm would be 1.81; the Abbe number would be 30.9; a film's efficiency would be 0.0%."]}, "run_times": {"this_property": ["r²SCAN single point, 2 runs (7 atoms): 6 s (36 k-points) and 10 s (147 k-points) on 4 vCPUs (Intel Xeon).", "r²SCAN single point with band energies, 2 runs (7 atoms, 36 k-points): 14 s (bands at 49 k-points) and 20 s (bands at 17 k-points) on 4 vCPUs (Intel Xeon).", "HSE06 single point with band energies (7 atoms, 25 k-points, bands at 5 k-points): 25 s on 16 vCPUs (Intel Xeon).", "r²SCAN+SOC single point with band energies (7 atoms, 36 k-points, with a search for the band edges over many further k-points): 95 s on 16 vCPUs (Intel Xeon).", "r²SCAN+SOC single point with independent-particle optics (7 atoms, 72 k-points, 4,608-point k-mesh for the optics, 108 empty bands): 16 min on 16 vCPUs (AMD EPYC).", "r²SCAN single point with independent-particle optics (7 atoms, 72 k-points, 4,608-point k-mesh for the optics, 54 empty bands): 95 s on 16 vCPUs (Intel Xeon).", "r²SCAN single point with independent-particle optics (7 atoms, 75 k-points, 54 empty bands, k·p interpolation between the k-points): 85 s on 4 vCPUs (Intel Xeon).", "Together these used 5.4 vCPU-hours."]}}